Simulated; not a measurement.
{"formula": "Cu2ZnGeTe2S2", "space_group": "C2", "property": "spin–orbit splittings at the band edges", "method": {"name": "r²SCAN with spin–orbit coupling", "program": "dft", "known_error": "In our tests on 11 semiconductors with no atom heavier than tellurium, r²SCAN's split-off energies were typically 5% under the measured ones (in Carrier and Wei, arXiv:cond-mat/0403409), while its gaps are usually too narrow, and its spin splittings have had only one test against measurement (Sakano et al., arXiv:1205.3005)."}, "notes": ["The bands, and so the gap, were made self-consistent with spin–orbit coupling, with no atom moved.", "Coordinates of k are in the reciprocal axes of the conventional cell.", "The remaining notes are on the crystal's structure and ground state.", "The ground state's two gaps alone don't show whether spin–orbit coupling has inverted the bands.", "r²SCAN puts Cu's and Ag's filled d levels too high, so such a compound's gap is typically 0.6 to 1.1 eV too narrow, and can close."], "caution": "Some of these results are doubtful; see the notes after them.", "values": {"r²SCAN_gap_without_the_coupling_eV": 0.38, "r²SCAN_gap_with_the_coupling_eV": 0.32, "valence_top_at": "near k = (0.09, 0, −0.03)", "conduction_bottom_at": "near k = (0.02, 0, 0)", "valence_split_off_energy_eV": 0.23, "valence_spin_splitting_meV": 21, "conduction_spin_splitting_meV": 27, "conduction_spin_splitting_coefficient_α_eV_Å": 1.2}, "structure": {"cell": {"a": 12.555, "b": 5.648, "c": 5.645, "beta": 115.85}, "sites": [["Cu", "4c", 0.2497, 0, 0.3055], ["Zn", "2a", 0, 0.5293, 0], ["Ge", "2b", 0, 0.964, 0.5], ["Te", "4c", 0.1364, 0.2413, 0.8805], ["S", "4c", 0.1242, 0.7493, 0.378]], "relaxed_in": "r²SCAN", "starting_structure": "a calculated one from the Open Quantum Materials Database"}, "ground_state": {"method": "r²SCAN", "program": "dft", "energy_above_hull_meV_per_atom": 58, "magnetic_order": "none"}, "notes_on_the_results": {"notes": ["In so narrow a gap the coupling may have inverted the bands, which this calculation doesn't check.", "r²SCAN's gap with the coupling, 0.32 eV, is well under HSE06's with spin–orbit coupling, 0.92, which can make the spin splittings many times too large.", "Without the coupling, the valence edge at Γ has three levels within 126 meV. With it, the second pair of levels there lies 39 meV lower than the first, and the third 274 meV lower. That fits one threefold level which the crystal field has split, with a split-off energy of 229 meV, though the levels' orbitals weren't examined.", "Without the coupling, the conduction edge isn't a threefold level that lies clear of the other bands, so it gets no split-off energy.", "Spins at the valence edge: the band's two branches lie 21 meV apart. The edge lies 0.048 Å⁻¹ from Γ, where time reversal makes them meet, and 14 meV higher than the band there. Near Γ they part by 2αk, with α of 1.05 eV Å roughly along [1 0 3] and next to nothing across it. But the edge lies in a direction in which they part far less, so it has been moved by something else, and no linear coefficient describes it.", "Spins at the conduction edge: the band's two branches lie 27 meV apart. The edge lies 0.012 Å⁻¹ from Γ, where time reversal makes them meet, and 7.7 meV lower than the band there. Near Γ they part by 2αk, with a linear coefficient α of 1.20 eV Å along [2 0 1], 0.80 roughly along [0 0 1], and next to nothing at right angles to both. The spins circle round the point at right angles to k, in Rashba's pattern. Their component along any one axis makes up at most 69% of their squared length, with each direction of k weighted by its splitting squared. By the same measure, Rashba's pattern makes up 96%."]}, "run_times": {"this_property": ["r²SCAN+SOC single point with band energies (8 atoms, 75 k-points, with a search for the band edges over many further k-points): 28 s on 16 vCPUs (AMD EPYC)."]}}